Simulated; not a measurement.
{"formula": "Mg2MnSc3S8", "space_group": "C2/m", "property": "relaxed structure and formation energy", "method": {"name": "r²SCAN", "program": "dft", "known_error": "On compounds other than oxides and halides in our tests, it missed measured formation enthalpies by 0.06 eV per atom and volumes by 1.6% on average. Its competing phases and elements may have used any of our builds. Put on one zero, their energies agreed within 0.13 meV per atom in nine of ten, but about one magnetic run in fifty ended in another state."}, "notes": ["A learned potential took the relaxation's first steps, and DFT finished it. No distortion of lower symmetry was looked for, except any that an order of spins or orbitals brings, so the crystal may be unstable against one.", "The hull is built from a list of measured and predicted phases of these elements, in the same method. Most of those were relaxed by a learned potential and then loosely by DFT, which in a few left the potential's cell as it was.", "In our tests the cohesive energies of 22 transition metals missed by 0.4 eV per atom on average, and a compound carries its elements' errors in proportion.", "A label such as Sc1 counts that element's sites, in the structure's order.", "r²SCAN can choose the wrong magnetic order, or give one to a crystal that really has none."], "caution": "Some of these results are doubtful; see the notes after them.", "structure": {"cell": {"a": 13.059, "b": 7.425, "c": 7.379, "beta": 124.17}, "sites": [["Mg", "4i", 0.3777, 0, 0.6321], ["Mn", "2a", 0, 0, 0], ["Sc", "2c", 0, 0, 0.5], ["Sc", "4e", 0.25, 0.25, 0], ["S", "4i", 0.2372, 0, 0.748], ["S", "4i", 0.2495, 0, 0.2358], ["S", "8j", 0.009, 0.2274, 0.7747]], "relaxed_in": "r²SCAN", "before_relaxation": {"source": "a calculated one from the Materials Project", "space_group": "R-3m", "cell": {"a": 7.526, "c": 18.29}, "sites": [["Mg", "6c", 0, 0, 0.3752], ["Mn", "3a", 0, 0, 0], ["Sc", "9d", 0.5, 0, 0.5], ["S", "6c", 0, 0, 0.2422], ["S", "18h", 0.1529, 0.8471, 0.0829]]}}, "values": {"formation_energy_eV_per_atom": -1.797, "energy_above_hull_meV_per_atom": 33, "cohesive_energy_eV_per_atom": 4.82, "band_gap_eV": 0.24, "gap_is_direct": false, "least_direct_gap_eV": 0.39, "density_g_per_cm3": 2.78, "volume_Å3_per_atom": 21.14, "magnetic_order": "ferromagnetic", "kind_of_order_is_decided_in_this_method": true, "net_moment_μB_per_formula_unit": 4.0, "dimensions_of_bonding": 3, "is_polar": false, "nearest_neighbours_Å": {"Mg–S": 2.42, "Mn–S": 2.42, "Sc–S": 2.55}, "neighbours": {"Mg": "4 S (2 at 2.42 and 2 at 2.47 Å) [MgS₄ tetrahedron]", "Mn": "6 S (4 at 2.42 and 2 at 2.70 Å) [MnS₆ octahedron, uneven bonds, angles 86 to 94°]", "Sc1 and Sc2": "6 S at 2.55 to 2.61 Å [ScS₆ octahedron, angles 81 to 99°]", "S1": "1 Mg at 2.42 Å and 3 Sc (1 at 2.56 and 2 at 2.57 Å)", "S2 and S3": "1 Mg at 2.42 to 2.47 Å, 2 Sc at 2.55 to 2.61 Å and 1 Mn at 2.42 to 2.70 Å"}, "shortest_distances_of_other_pairs_Å": {"Mn–Sc": 3.69, "Sc–Sc": 3.71}, "lowest_mixture_of_other_formulas": [{"formula": "MgSc2S4", "space_group": "Fd-3m", "share_of_atoms": 0.75, "formation_energy_eV_per_atom": -2.062, "structure_is_from": "the Materials Project"}, {"formula": "MnS2", "space_group": "P-3m1", "share_of_atoms": 0.107, "formation_energy_eV_per_atom": -0.782, "structure_is_by_analogy": true}, {"formula": "MgS", "space_group": "Fm-3m", "share_of_atoms": 0.071, "formation_energy_eV_per_atom": -1.677, "structure_is_from": "the Materials Project"}, {"formula": "MnS", "space_group": "F-43m", "share_of_atoms": 0.071, "formation_energy_eV_per_atom": -1.12, "structure_is_from": "the Materials Project"}], "energy_above_that_mixture_meV_per_atom": 33}, "notes_on_the_results": {"notes": ["The crystal's relaxation began in space group R-3m with 14 atoms in the primitive cell, and didn't keep that symmetry.", "Through its 4 S, Mg shares corners with 3 Mn and 9 Sc. Through its 6 S, Mn shares edges with 6 Sc, and corners with 6 Mg. Through its 6 S, each Sc shares edges with 2 Mn and 4 Sc, and corners with 6 Mg.", "The formation energy is relative to hcp Mg, antiferromagnetic δ-Mn (lower in r²SCAN than its usual form), hcp Sc (ferromagnetic in r²SCAN, unlike the real metal; the moments lower that metal by about 40 meV per Sc atom) and orthorhombic S₈.", "The MnS in the mixture lies 45 meV per atom below its usual form, which is in space group Fm-3m (COD 9008675).", "Another structure of this formula, one from the Materials Project in space group R-3m, lies 2 meV per atom above the crystal, which counts as a tie, and has nearly the same volume.", "The band gap is indirect, from Γ to a point near k = (0, 0.5, 0.5). Both edges of the gap belong to the majority spin. The least direct gap within one spin lies at a point near k = (0, 0.5, 0.5). Here k is in the reciprocal axes of the conventional cell.", "Calculated moments can open a gap as narrow as this crystal's in one that is really a metal, as r²SCAN's do in TaSe₂, though a real gap may also be wider."]}, "run_times": {"relaxation_and_ground_state": ["The learned potential PET-OMat, first guess at the structure, which DFT may not use (14 atoms): 13 s on 4 vCPUs (AMD EPYC).", "r²SCAN single point, 6 runs (14 atoms, spin-polarised): from 10 s (3×3×3 k-mesh) to 16 s (50 k-points, light settings) on 4 vCPUs (AMD EPYC), summing to 81 s.", "r²SCAN single point, 12 runs (spin-polarised): from 11 s (28 atoms, 64 k-points, light settings) to 4.3 min (56 atoms, 128 k-points) on 16 vCPUs (AMD EPYC), summing to 7.7 min.", "r²SCAN relaxation, 2 runs (spin-polarised): 13 s (14 atoms, 5×5×5 k-mesh, 5 steps) and 84 s (28 atoms, 64 k-points, 9 steps) on 16 vCPUs (AMD EPYC).", "r²SCAN single point with band energies, 2 runs (14 atoms, 5×5×5 k-mesh, spin-polarised): 16 s (bands at 16 k-points) and 18 s (bands at 113 k-points) on 16 vCPUs (AMD EPYC).", "Together these used 2.7 vCPU-hours."]}}